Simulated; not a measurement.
{"formula": "Nb3S5", "space_group": "P1", "property": "surface energy and work function", "of": {"face": "(1 0 -1)", "terminations": ["5 S, with 5 Nb at 1.57 Å, 5 S at 3.11 Å and Nb at 4.34 Å beneath it as cut", "Nb, with 5 S at 1.23 Å beneath it as cut"]}, "method": {"name": "r²SCAN on a slab", "program": "dft", "known_error": "In our r²SCAN tests, work functions were 0.2 eV too low on average and up to 0.7 (37 faces of 16 crystals), and five elements' mean surface energies within 21% of measurement; compounds' are untested."}, "notes": ["The surface stress is rough: in our test on one face of a metal, it went from 0.8 to 1.9 N/m with the mesh and the thickness.", "The cut breaks 6.1 Nb–S (2.54 to 2.57 Å) and 2.0 Nb–Nb (3.24 to 3.25 Å) bonds per nm², for the two new faces together.", "The slab's two sides differ, so its energy and stress are their means, and any pair of numbers is in the order of the terminations.", "The slab is bare and stoichiometric. A learned potential (PET-OMat) chose its cut and starting positions, from which r²SCAN relaxed it, with its middle held. A reconstruction may have been missed, and no other thickness was tried."], "caution": "Some of these results are doubtful; see the notes after them.", "values": {"mean_surface_energy_J_per_m2": 0.65, "work_function_eV": [6.14, 4.52], "mean_tensile_surface_stress_averaged_over_directions_N_per_m": 0.1, "outer_atoms_move_out_from_slab_middle_A": [{"S": -0.02}, {"Nb": {"least": -0.63, "greatest": -0.39}}]}, "structure": {"cell": {"a": 7.903, "b": 8.895, "c": 9.233, "alpha": 93.97, "beta": 94.82, "gamma": 113.5}, "sites": [["Nb", "1a", 0, 0, 0], ["Nb", "1a", 0.0322, 0.8972, 0.5028], ["Nb", "1a", 0.1424, 0.3089, 0.6033], ["Nb", "1a", 0.234, 0.7053, 0.7025], ["Nb", "1a", 0.3404, 0.1043, 0.8012], ["Nb", "1a", 0.4364, 0.5033, 0.895], ["Nb", "1a", 0.5451, 0.9084, 0.002], ["Nb", "1a", 0.5922, 0.3946, 0.5972], ["Nb", "1a", 0.6395, 0.3035, 0.1061], ["Nb", "1a", 0.7407, 0.7069, 0.2005], ["Nb", "1a", 0.84, 0.1035, 0.2998], ["Nb", "1a", 0.9358, 0.5041, 0.4033], ["S", "1a", 0.0061, 0.0543, 0.733], ["S", "1a", 0.0451, 0.9532, 0.2487], ["S", "1a", 0.1079, 0.4531, 0.8308], ["S", "1a", 0.1325, 0.3571, 0.3421], ["S", "1a", 0.2093, 0.8547, 0.9333], ["S", "1a", 0.2298, 0.7527, 0.443], ["S", "1a", 0.3051, 0.2537, 0.0304], ["S", "1a", 0.3254, 0.1427, 0.5353], ["S", "1a", 0.4135, 0.657, 0.1258], ["S", "1a", 0.431, 0.567, 0.6347], ["S", "1a", 0.5103, 0.0508, 0.2306], ["S", "1a", 0.5321, 0.9546, 0.7403], ["S", "1a", 0.6034, 0.453, 0.3316], ["S", "1a", 0.6414, 0.3543, 0.8482], ["S", "1a", 0.7054, 0.8526, 0.4263], ["S", "1a", 0.7324, 0.7477, 0.9322], ["S", "1a", 0.806, 0.2518, 0.5299], ["S", "1a", 0.8384, 0.1701, 0.0402], ["S", "1a", 0.8998, 0.6494, 0.6337], ["S", "1a", 0.934, 0.5557, 0.1444]], "relaxed_in": "r²SCAN", "starting_structure": "a calculated one from the Materials Project", "slab": {"atoms": 64, "thickness_A": 12.0, "surface_cell": {"a": 8.89, "b": 11.64, "gamma": 109.0}}}, "ground_state": {"method": "r²SCAN", "program": "dft", "energy_above_hull_meV_per_atom": 0, "magnetic_order": "none"}, "notes_on_the_results": {"notes": ["Relaxing forms new Nb–S bonds of 2.61 Å in place of severed ones.", "It moves S atoms by up to 1.8 Å, so the values are of a face that has rearranged, and may no longer end as it was cut.", "Another cut of this face gives 0.7 J/m², as the mean of its two sides.", "The remaining notes are on the crystal's structure and ground state.", "The ground state's bands, in r²SCAN, touch or overlap only slightly, and that functional can close a real gap."]}, "run_times": {"this_property": ["The learned potential PET-OMat, first guess at the structure, which DFT may not use (32 atoms): 10 s on 4 vCPUs (Intel Xeon).", "The learned potential PET-OMat, screening and relaxations of candidate slabs, 4 runs: from 55 s (at most 112 atoms, 1 face) to 3.6 min (at most 112 atoms, 12 faces) on 16 vCPUs, summing to 8.7 min.", "r²SCAN relaxation in a fixed cell, 6 runs (64 atoms, cell with vacuum): from 88 s (20 k-points, 5 steps) to 4.2 min (20 k-points, 13 steps) on 16 vCPUs, summing to 17 min.", "r²SCAN single point, 8 runs: from 88 s (64 atoms, 35 k-points, cell with vacuum) to 3.0 min (32 atoms, 420 k-points) on 16 vCPUs (AMD EPYC), summing to 18 min.", "r²SCAN single point (32 atoms, 385 k-points): 7 s on one H100 GPU.", "Together these used 12 vCPU-hours and 7 s of an H100.", "These runs were for 6 cuts of its faces together."]}}